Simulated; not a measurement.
{"formula": "LaIr3Ge2", "space_group": "P6/mmm", "property": "relaxed structure and formation energy", "method": {"name": "r²SCAN", "program": "our DFT code", "known_error": "On alloys and other crystals with few anions or none in our tests, it missed measured formation enthalpies by 0.05 eV per atom and volumes by 1.5% on average."}, "notes": ["A learned potential took the relaxation's first steps, and DFT finished it. No distortion of lower symmetry was looked for, except any that an order of spins or orbitals brings, so the crystal may be unstable against one.", "The values with spin–orbit coupling rest on a further run, with no atom moved. All the others leave it out. In our tests on six compounds, our DFT code and VASP differed by 0.01 eV per atom on average in the coupling's effect on the formation energy.", "The hull is built from a list of measured and predicted phases of these elements, in the same method. Most of those were relaxed by a learned potential and then loosely by DFT, which in a few left the potential's cell as it was.", "In our tests the cohesive energies of 22 transition metals missed by 0.4 eV per atom on average, and a compound carries its elements' errors in proportion.", "The states at the Fermi level are averaged over about 0.1 eV.", "The formation energy is relative to double hcp La, fcc Ir and diamond Ge.", "Our list of phases has no other structure of this formula, so none was compared."], "values": {"formation_energy_eV_per_atom": -0.724, "energy_above_hull_meV_per_atom": 9, "cohesive_energy_eV_per_atom": 6.23, "band_gap_eV": 0.0, "states_at_fermi_level_per_eV_per_atom": 0.22, "unenhanced_sommerfeld_coefficient_mJ_per_K2_per_mol_of_atoms": 0.53, "density_g_per_cm3": 13.46, "volume_Å3_per_atom": 17.7, "magnetic_order": "none", "formation_energy_with_spin_orbit_eV_per_atom": -0.7, "band_gap_with_spin_orbit_eV": 0.0, "states_at_fermi_level_with_spin_orbit_per_eV_per_atom": 0.23, "dimensions_of_bonding": 3, "is_polar": false, "nearest_neighbours_Å": {"Ir–Ge": 2.51, "La–Ge": 3.28}, "neighbours": {"La": "6 Ge at 3.28 Å, 12 Ir at 3.42 Å and 2 La at 3.79 Å", "Ir": "4 Ge at 2.51 Å, 4 Ir at 2.84 Å and 4 La at 3.42 Å", "Ge": "6 Ir at 2.51 Å, 3 Ge at 3.28 Å and 3 La at 3.28 Å"}, "lowest_mixture_of_other_formulas": [{"formula": "La5Ir19Ge12", "space_group": "P-62m", "share_of_atoms": 0.667, "formation_energy_eV_per_atom": -0.664, "structure_is_by_analogy": true}, {"formula": "LaIr2Ge2", "space_group": "P4/nmm", "share_of_atoms": 0.185, "formation_energy_eV_per_atom": -0.869, "structure_is_from": "the Materials Project"}, {"formula": "LaIr2Ge", "space_group": "I4_1/amd", "share_of_atoms": 0.148, "formation_energy_eV_per_atom": -0.871, "structure_is_by_analogy": true}], "energy_above_that_mixture_meV_per_atom": 9}, "structure": {"cell": {"a": 5.688, "c": 3.79}, "sites": [["La", "1a", 0, 0, 0], ["Ir", "3g", 0.5, 0, 0.5], ["Ge", "2c", "1/3", "2/3", 0]], "relaxed_in": "r²SCAN", "before_relaxation": {"source": "a calculated one from the Materials Project", "space_group": "P6/mmm", "cell": {"a": 5.694, "c": 3.856}, "sites": [["La", "1a", 0, 0, 0], ["Ir", "3g", 0.5, 0, 0.5], ["Ge", "2c", "1/3", "2/3", 0]]}}, "notes_on_the_results": {"notes": ["The relaxed crystal is itself among the listed phases, one from the Materials Project, and the Materials Project or the COD lists a sample in its space group.", "No lower state came from starting with parallel spins."]}, "run_times": {"relaxation_and_ground_state": ["Our DFT code, r²SCAN single point, 5 runs (6 atoms): from 4 s (324 k-points, light settings) to 16 s (324 k-points, spin-polarised, light settings) on 4 vCPUs (AMD EPYC), summing to 37 s.", "Our DFT code, r²SCAN relaxation (6 atoms, 490 k-points, 5 steps): 16 s on 4 vCPUs (AMD EPYC).", "Our DFT code, r²SCAN single point with band energies (6 atoms, 539 k-points, bands at 185 k-points): 18 s on 4 vCPUs (Intel Xeon).", "Our DFT code, r²SCAN single point with density of states (6 atoms, 200 k-points, 1,600-point k-mesh for the density of states): 8 s on 4 vCPUs (AMD EPYC).", "Our DFT code, r²SCAN+SOC single point with density of states (6 atoms, 200 k-points, 1,600-point k-mesh for the density of states): 39 s on 16 vCPUs (AMD EPYC).", "Together these used 16 vCPU-minutes."]}}